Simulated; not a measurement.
{"formula": "ScTi2Ni2", "space_group": "P4/mbm", "property": "electric field gradients and quadrupole couplings", "method": {"name": "r²SCAN", "program": "our DFT code", "known_error": "In our tests on 74 crystals, none a known magnet or with a U, 83 quadrupole couplings lay typically 10% from the measured ones, but small ones can be far off, and in four salts with nearly degenerate d orbitals Fe's Mössbauer splittings were mostly 1.6 to 3 times too large."}, "notes": ["The gradients are for atoms at rest. Vzz is the tensor's principal value of largest size. A coupling is the size of eQVzz/h, for the isotope's tabulated quadrupole moment Q (Stone, IAEA, INDC(NDS)-0833, 2021).", "The gradient at Ni is less sure than the known error says. In our repeats of gradients over 0.3 × 10²¹ V/m² that passed our other checks, our DFT code's and VASP's sizes differed by over a quarter at 17 of 48 sites of Ni and 12 of 44 of Ir, against 4% of all others.", "The gradients are those of the magnetic state, whose order, uneven filling of the orbitals or slight distortion can give a site a gradient or an asymmetry that the structure's symmetry forbids. Where it makes a site's atoms differ, the largest is given. An NQR line leaves out the hyperfine field of that order, which would split it."], "caution": "Some of these results are doubtful; see the notes after them.", "structure": {"cell": {"a": 7.13, "c": 2.996}, "sites": [["Sc", "2a", 0, 0, 0], ["Ti", "4h", 0.1615, 0.6615, 0.5], ["Ni", "4g", 0.3733, 0.8733, 0]], "relaxed_in": "r²SCAN", "starting_structure": "a calculated one from the Alexandria database"}, "values": {"sites": {"Sc": {"Vzz_1e21_V_per_m2": 6.85, "asymmetry": 0.0, "Vzz_axis": "along c (towards a neighbouring Sc)", "isotope": "45Sc", "quadrupole_coupling_size_MHz": 36.4, "highest_NQR_line_MHz": 7.81}, "Ti": {"Vzz_1e21_V_per_m2": 2.2, "asymmetry": 0.06, "isotope": "49Ti", "quadrupole_coupling_size_MHz": 13.2, "highest_NQR_line_MHz": 2.82}, "Ni": {"Vzz_1e21_V_per_m2": 3.78, "asymmetry": 0.61, "isotope": "61Ni", "quadrupole_coupling_size_MHz": 14.8, "highest_NQR_line_MHz": 7.85}}}, "ground_state": {"method": "r²SCAN", "program": "our DFT code", "energy_above_hull_meV_per_atom": 105, "magnetic_order": "ferromagnetic", "kind_of_order_is_decided_in_this_method": false}, "notes_on_the_results": {"notes": ["At Ti and Ni, a coarser mesh of k-points may change the gradient by up to a quarter, or by 0.04 × 10²¹ V/m² where it is small.", "The remaining notes are on the crystal's structure and ground state.", "The magnetic order is undecided, since the lowest states are too close to rank with confidence. DFT often gives a metal weak moments that the real one lacks, so this one's may not be real."]}, "run_times": {"this_property": ["Our DFT code, r²SCAN single point with electric field gradients, 2 runs (10 atoms, spin-polarised): 86 s (1,274 k-points) and 1.8 min (2,432 k-points) on 16 vCPUs (Intel Xeon)."]}}